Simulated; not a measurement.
{"material": "amorphous SiO₂/largely crystalline HfO₂ with an oxide layer of 75% Zr and 25% Dy", "family": "dipole layers between amorphous silica and largely crystalline hafnia", "design": {"dopant": "Dy", "codopant": "Zr", "share": 75}, "added_cations_1e14_per_cm2": {"Dy": 1.81, "Zr": 5.44}, "method": "Learned potentials made this structure. NEP89 quenched the two films, and PET-MAD relaxed them, and then, with every mass set to 25 u, melted the middle of the stack at 5000 K, held it at 3200 K for 4.5 ps, cooled it to 1400 K in 9 ps and then to 100 K, and relaxed it. r²SCAN in our DFT code at 500 eV (PAW, Γ point, dipole correction) then relaxed it for up to 12 steps, towards 0.12 eV/Å. Atoms tagged 0 stayed where the potentials put them, and those tagged 2 moved as one body. The undoped stacks' and crystalline oxides' values were calculated beforehand in our DFT code, with the same PAW files. A threshold shift is the vacuum step of a blank, which is the same stack with a layer of HfO₂, less this stack's. The learned potential is poor for open 4f shells, so it melted Y in place of Dy, and only the DFT relaxation tells the two apart. There Dy is trivalent, with its 4f electrons held in the core, so their levels are left out of the gap.", "check_against_measurements": "This method missed its check: for six elements, differences between mean shifts were 0.32 V off, where 0.25 was allowed and predicting no change gives 0.44. That supports a large change's direction, and not its size. The other quantities are unchecked. Measured with Dy alone, in other stacks: about −0.25 V from a 1 nm cap, of which an unknown share reached the interface (Van Elshocht et al., Journal of Vacuum Science and Technology B 27, 209, 2009). No measured shift was compared for Zr.", "limits": "There is no silicon channel, gate metal or fixed charge, and the layer was put at the interface by hand. The potentials have no explicit long-range electrostatics. PET-MAD's energies favour large dipoles more than r²SCAN's do, so it probably exaggerates differences between layers. The slab's free faces can set its gap. The melt's height is fixed by an assumed volume for each oxide, which the added thickness mostly repeats.", "note": "This is one small glass. Its step scatters from glass to glass by 0.6 to 1.2 V, depending on the layer, so only the mean of many is a prediction. A state's shares are as our DFT code divides it among the atoms, and another division would give other shares.", "caution": "Some of these results are doubtful; see the notes after them.", "zero_of_the_shifts": "The blank only adds HfO₂ to HfO₂, which should shift nothing, yet its vacuum step lies 0.26 ± 0.05 V from that of the stack with no layer, for an unknown cause. So the zero of these shifts is unsure by about that much, and those from the blank were mostly more negative than the measured ones. This layer's mean shift is negative from the blank and positive from the stack with no layer, so the calculation doesn't show which way it moves a threshold.", "threshold_shift_of_all_cells_V": {"mean": -0.199, "standard_error": 0.063, "cells": 128, "mean_from_the_stack_with_no_layer": 0.065}, "r2SCAN": {"vacuum_step_hafnia_less_silica_eV": -2.386, "slab_gap_eV": 4.261, "highest_filled_state_shares": {"O": 0.95, "Si": 0.03, "Hf": 0.0, "Zr": 0.02, "Dy": 0.0}, "lowest_empty_state_shares": {"O": 0.4, "Si": 0.0, "Hf": 0.57, "Zr": 0.03, "Dy": 0.0}, "threshold_shift_V": 0.963, "largest_force_left_eV_per_angstrom": 0.076, "dopants": {"Dy": {"effective_coordination_number": 5.62, "oxygen_bond_angstrom": 2.276, "share_of_its_oxygens_on_Si": 0.25, "share_of_its_oxygens_on_Hf": 0.67}, "Zr": {"effective_coordination_number": 4.98, "oxygen_bond_angstrom": 2.057, "share_of_its_oxygens_on_Si": 0.4, "share_of_its_oxygens_on_Hf": 0.44}}, "Si_O_Si_bridges": 43, "oxygens_on_one_Si": 10, "O_O_bonds": 0}, "structure_from_the_learned_potentials": {"cell_angstrom": [10.5, 10.5, 29.0], "elements": "O O Si O O O O O O Si Si O Si Si Si O O O Si O O O Si O O O Si Si O O Si O O O Si O Si O O Si O O O O O Si O Si O Si Si O O Si Si Si O O O O O Si O O O O Si Si O O O O Hf Hf O Hf O O Hf O Hf O O Hf Hf O Hf O Hf O O O O O O Hf O O O O O Hf O Hf O O Hf Hf O O Hf O O O O O O O O O Hf O O O O Hf O O Hf Hf Hf O O Hf O Hf Hf O O O O O Hf O O O O O Zr Zr O O Zr O O O O O O Dy O O O Zr Zr Dy Zr", "tags": "10000100011111010100010000011110100100011101110110011100100100010010101011121212111122212122221111112211112121212221212212112212111122222222112211111111111111111111111", "positions_angstrom": [[5.352, 4.671, 10.029], [2.27, 1.735, 8.262], [4.449, 5.534, 6.065], [8.019, 7.15, 5.072], [8.524, 3.012, 6.296], [10.434, 6.608, 10.711], [5.318, 6.712, 5.324], [0.569, 9.319, 8.512], [6.514, 10.289, 7.562], [2.89, 0.758, 9.452], [3.065, 6.739, 11.73], [5.707, 8.628, 9.474], [0.438, 1.086, 11.362], [10.272, 9.855, 13.578], [6.81, 8.898, 8.38], [10.047, 1.734, 10.203], [5.598, 1.404, 5.699], [8.323, 9.05, 9.005], [6.651, 0.181, 5.964], [6.735, 7.722, 7.27], [9.37, 0.597, 7.716], [3.546, 1.185, 16.408], [8.494, 4.187, 7.409], [1.124, 5.967, 8.188], [9.398, 8.479, 6.763], [2.342, 7.92, 7.041], [1.857, 1.486, 6.674], [9.781, 3.309, 9.998], [4.291, 1.102, 10.162], [0.885, 4.801, 13.475], [7.337, 3.09, 11.945], [7.057, 4.287, 8.11], [1.882, 2.698, 14.699], [2.818, 5.676, 5.971], [5.484, 4.293, 8.454], [0.521, 2.236, 12.535], [4.62, 2.615, 6.197], [8.17, 0.663, 5.527], [8.886, 5.684, 6.993], [5.401, 8.404, 11.035], [10.076, 8.271, 13.742], [6.202, 6.989, 11.387], [1.88, 10.378, 6.442], [1.941, 7.108, 12.79], [8.074, 2.427, 13.201], [0.998, 5.746, 9.816], [4.791, 5.529, 7.66], [0.651, 3.246, 13.773], [5.702, 9.858, 11.723], [1.972, 9.331, 7.676], [1.638, 6.504, 6.721], [8.445, 3.631, 10.862], [10.238, 10.293, 12.008], [5.589, 5.446, 11.466], [9.27, 1.555, 6.392], [6.573, 7.714, 5.65], [2.477, 6.082, 10.36], [0.367, 1.914, 6.116], [4.869, 4.063, 5.465], [6.31, 1.953, 11.416], [4.868, 2.918, 7.799], [9.285, 6.987, 6.111], [3.149, 9.836, 8.668], [4.175, 5.649, 12.239], [9.59, 3.572, 8.437], [6.321, 9.27, 5.178], [5.086, 0.893, 11.581], [9.541, 9.507, 8.019], [1.855, 0.696, 10.709], [3.066, 2.214, 5.877], [0.605, 4.211, 10.283], [0.346, 6.641, 5.719], [5.09, 4.378, 19.795], [8.451, 4.282, 19.804], [10.2, 0.36, 20.224], [3.217, 0.672, 22.391], [9.711, 1.214, 16.514], [8.467, 9.763, 21.912], [4.921, 9.575, 19.823], [6.716, 7.358, 23.925], [10.175, 1.625, 18.438], [10.29, 3.121, 19.921], [10.273, 5.865, 16.488], [6.798, 1.688, 18.635], [10.216, 5.919, 22.402], [3.213, 4.545, 23.876], [8.47, 3.255, 23.498], [4.471, 8.531, 17.971], [4.968, 8.506, 23.496], [10.219, 8.29, 20.042], [1.468, 7.035, 22.11], [4.965, 1.79, 22.105], [4.967, 7.038, 22.107], [3.215, 9.796, 23.859], [8.812, 8.146, 17.985], [8.511, 9.388, 19.874], [1.418, 2.903, 17.919], [8.401, 0.26, 18.429], [8.823, 5.858, 13.733], [1.705, 5.53, 18.248], [10.215, 7.358, 23.925], [3.217, 5.918, 22.402], [3.198, 0.383, 20.172], [1.531, 4.183, 19.779], [6.677, 8.392, 19.641], [3.305, 5.642, 20.252], [6.716, 5.922, 22.399], [3.053, 1.553, 18.343], [10.221, 2.105, 23.918], [8.978, 0.008, 14.362], [8.467, 8.509, 23.497], [3.217, 8.335, 20.178], [8.472, 4.514, 21.919], [1.471, 1.789, 22.1], [1.462, 9.761, 21.912], [6.711, 3.082, 20.12], [6.719, 9.801, 23.868], [1.492, 8.04, 18.242], [4.972, 9.762, 21.913], [10.222, 4.547, 23.876], [1.412, 9.47, 19.817], [3.217, 2.102, 23.925], [6.703, 5.616, 20.276], [5.016, 0.55, 18.374], [4.962, 4.511, 21.919], [4.966, 3.254, 23.5], [8.388, 5.705, 18.36], [6.717, 4.548, 23.87], [3.22, 7.017, 18.679], [6.863, 7.113, 18.013], [10.31, 6.764, 18.444], [5.053, 5.845, 18.204], [8.465, 7.038, 22.108], [10.219, 0.67, 22.392], [6.717, 2.108, 23.921], [1.467, 8.505, 23.496], [6.717, 0.672, 22.393], [3.219, 7.355, 23.928], [10.216, 9.799, 23.867], [8.468, 1.789, 22.105], [5.393, 3.204, 17.969], [3.31, 3.123, 19.693], [1.47, 3.254, 23.498], [1.467, 4.51, 21.917], [6.68, 0.381, 20.287], [4.102, 1.201, 12.842], [4.176, 9.722, 14.862], [6.505, 4.443, 12.345], [8.615, 5.189, 15.458], [0.004, 6.571, 12.733], [3.665, 4.828, 15.915], [3.844, 8.105, 11.309], [2.935, 0.781, 14.43], [9.913, 3.404, 14.94], [1.407, 0.36, 18.318], [6.836, 6.054, 16.207], [1.195, 10.372, 14.193], [6.686, 8.636, 16.621], [6.865, 0.818, 16.275], [8.582, 9.708, 16.412], [10.299, 5.616, 20.158], [8.433, 2.873, 18.251], [7.178, 3.597, 15.581], [5.474, 4.533, 16.434], [8.34, 1.948, 15.093], [1.579, 4.429, 16.191], [5.158, 9.994, 16.464]]}, "structure_after_r2SCAN": {"cell_angstrom": [10.5, 10.5, 29.0], "elements": "O O Si O O O O O O Si Si O Si Si Si O O O Si O O O Si O O O Si Si O O Si O O O Si O Si O O Si O O O O O Si O Si O Si Si O O Si Si Si O O O O O Si O O O O Si Si O O O O Hf Hf O Hf O O Hf O Hf O O Hf Hf O Hf O Hf O O O O O O Hf O O O O O Hf O Hf O O Hf Hf O O Hf O O O O O O O O O Hf O O O O Hf O O Hf Hf Hf O O Hf O Hf Hf O O O O O Hf O O O O O Zr Zr O O Zr O O O O O O Dy O O O Zr Zr Dy Zr", "tags": "10000100011111010100010000011110100100011101110110011100100100010010101011121212111122212122221111112211112121212221212212112212111122222222112211111111111111111111111", "positions_angstrom": [[5.37, 4.627, 10.031], [2.27, 1.735, 8.262], [4.449, 5.534, 6.065], [8.019, 7.15, 5.072], [8.524, 3.012, 6.296], [10.551, 6.495, 10.762], [5.318, 6.712, 5.324], [0.569, 9.319, 8.512], [6.514, 10.289, 7.562], [3.029, 0.786, 9.397], [3.208, 6.725, 11.731], [5.684, 8.561, 9.43], [0.602, 0.989, 11.247], [10.631, 9.712, 13.363], [6.81, 8.898, 8.38], [10.208, 1.673, 10.112], [5.598, 1.404, 5.699], [8.32, 9.053, 9.011], [6.651, 0.181, 5.964], [6.735, 7.722, 7.27], [9.37, 0.597, 7.716], [4.108, 0.994, 16.134], [8.494, 4.187, 7.409], [1.124, 5.967, 8.188], [9.398, 8.479, 6.763], [2.342, 7.92, 7.041], [1.857, 1.486, 6.674], [9.946, 3.264, 9.953], [4.493, 1.061, 10.025], [1.204, 4.628, 13.295], [7.519, 3.06, 11.889], [7.057, 4.287, 8.11], [2.26, 2.496, 14.44], [2.818, 5.676, 5.971], [5.484, 4.293, 8.454], [0.543, 2.054, 12.491], [4.62, 2.615, 6.197], [8.17, 0.663, 5.527], [8.886, 5.684, 6.993], [5.529, 8.361, 11.01], [10.312, 8.192, 13.818], [6.315, 6.936, 11.336], [1.88, 10.378, 6.442], [2.106, 7.07, 12.826], [8.162, 2.364, 13.175], [1.122, 5.707, 9.805], [4.791, 5.529, 7.66], [0.971, 3.083, 13.626], [5.95, 9.829, 11.602], [1.972, 9.331, 7.676], [1.638, 6.504, 6.721], [8.698, 3.628, 10.919], [10.548, 10.067, 11.778], [5.695, 5.399, 11.44], [9.27, 1.555, 6.392], [6.573, 7.714, 5.65], [2.589, 6.119, 10.348], [0.367, 1.914, 6.116], [4.869, 4.063, 5.465], [6.573, 1.928, 11.21], [4.868, 2.918, 7.799], [9.285, 6.987, 6.111], [3.149, 9.836, 8.668], [4.296, 5.615, 12.231], [9.59, 3.572, 8.437], [6.321, 9.27, 5.178], [5.36, 0.863, 11.399], [9.541, 9.507, 8.019], [2.1, 0.791, 10.726], [3.066, 2.214, 5.877], [0.802, 4.134, 10.186], [0.346, 6.641, 5.719], [5.658, 4.036, 19.54], [8.996, 4.001, 19.475], [10.796, 0.052, 19.928], [3.809, 0.335, 22.099], [10.294, 0.911, 16.241], [9.059, 9.426, 21.62], [5.529, 9.242, 19.543], [7.308, 7.022, 23.634], [10.77, 1.32, 18.148], [10.844, 2.823, 19.633], [10.879, 5.698, 16.244], [7.369, 1.363, 18.299], [10.808, 5.582, 22.11], [3.805, 4.208, 23.584], [9.062, 2.918, 23.207], [5.217, 8.093, 17.673], [5.56, 8.169, 23.204], [10.812, 8.008, 19.733], [2.06, 6.698, 21.818], [5.557, 1.453, 21.813], [5.559, 6.701, 21.816], [3.807, 9.459, 23.567], [9.331, 7.845, 17.695], [9.095, 9.088, 19.566], [2.006, 2.636, 17.665], [8.99, -0.055, 18.119], [9.14, 5.7, 13.808], [2.257, 5.252, 18.005], [10.807, 7.021, 23.633], [3.809, 5.582, 22.11], [3.804, 0.082, 19.9], [2.075, 3.878, 19.499], [7.268, 8.082, 19.402], [3.872, 5.351, 19.98], [7.308, 5.585, 22.107], [3.683, 1.321, 18.098], [10.813, 1.768, 23.627], [9.347, -0.04, 14.062], [9.059, 8.172, 23.205], [3.824, 8.04, 19.852], [9.064, 4.177, 21.627], [2.063, 1.452, 21.808], [2.054, 9.424, 21.62], [7.287, 2.766, 19.783], [7.311, 9.464, 23.576], [2.092, 7.757, 17.958], [5.564, 9.425, 21.621], [10.814, 4.21, 23.584], [2.02, 9.19, 19.51], [3.809, 1.765, 23.634], [7.299, 5.271, 20.018], [5.57, 0.177, 18.075], [5.554, 4.174, 21.628], [5.558, 2.918, 23.208], [8.876, 5.377, 17.933], [7.309, 4.211, 23.578], [3.802, 6.68, 18.398], [7.322, 6.962, 17.643], [10.882, 6.515, 18.171], [5.611, 5.492, 17.996], [9.057, 6.701, 21.816], [10.811, 0.333, 22.1], [7.309, 1.771, 23.63], [2.059, 8.168, 23.205], [7.309, 0.336, 22.102], [3.811, 7.018, 23.636], [10.808, 9.462, 23.575], [9.06, 1.452, 21.814], [5.785, 2.827, 17.736], [3.847, 2.826, 19.512], [2.062, 2.917, 23.206], [2.059, 4.173, 21.625], [7.265, 0.078, 19.979], [4.453, 1.183, 12.714], [4.605, 9.495, 14.607], [6.641, 4.387, 12.282], [9.062, 4.966, 15.535], [0.219, 6.431, 12.761], [4.118, 4.643, 15.694], [3.986, 8.112, 11.389], [3.338, 0.582, 14.239], [10.319, 3.248, 14.866], [2.04, 0.088, 18.034], [7.178, 5.849, 15.935], [1.577, 10.195, 13.932], [7.284, 8.456, 16.244], [7.386, 0.609, 16.087], [9.222, 9.41, 16.042], [10.815, 5.322, 19.851], [9.015, 2.557, 17.956], [7.673, 3.375, 15.617], [5.908, 4.276, 16.24], [8.786, 1.766, 14.939], [2.07, 4.208, 15.949], [5.702, 9.744, 16.139]]}, "notes_on_the_results": {"known_limit": "Where our DFT code holds a lanthanide's 4f shell in the core, it uses pslibrary's PAW files with an added f projector. That projector was set by agreement with VASP, so a repeat in VASP isn't wholly independent. "}, "run_times": ["melt and quench of 2 cells with the learned potential PET-MAD, 64 runs (167 atoms): 2,020 to 5,222 s each on 4 vCPUs (AMD EPYC, Intel Xeon).", "r²SCAN relaxation in our DFT code, 128 runs (167 atoms): 122 to 805 s each on 16 vCPUs (AMD EPYC, Intel Xeon).", "HSE06 single point in our DFT code, 4 runs (167 atoms): 458 to 646 s each on 16 vCPUs (AMD EPYC)."]}